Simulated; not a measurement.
{"formula": "SrMgSF2", "space_group": "P4mm", "property": "large polarons", "method": {"name": "r²SCAN, by Fröhlich's model and Feynman's solution of it, from the band masses, the Born charges and the vibrations at Γ", "program": "dft", "known_error": "In our tests on six simple semiconductors and halides, the electrons' coupling lay within 20% of the value that follows from measurements in five (listed by Devreese, arXiv:cond-mat/0004497) and was half of it in CuCl (whose measured phonon we took from memory), and holes, edges of d or f bands and compounds of Pb, Bi or Po weren't tested."}, "notes": ["Masses are in electron masses, at the polar phonons' energy from each band edge, and α is the Fröhlich coupling. The model leaves out short-range forces, which can trap a carrier whatever its α.", "The remaining notes are on the crystal's structure and ground state.", "The gap in r²SCAN is typically 20 to 30% too narrow, by our tests."], "caution": "Some of these results are doubtful; see the notes after them.", "values": {"electron_frohlich_coupling": 2.17, "electron_polaron_binding_meV": 108, "electron_polaron_mass_m_e": 0.67, "hole_frohlich_coupling": 4.38, "hole_polaron_binding_meV": 230, "hole_polaron_mass_m_e": null, "mean_longitudinal_polar_phonon_meV": 48}, "structure": {"cell": {"a": 3.948, "c": 5.602}, "sites": [["Sr", "1a", 0, 0, 0], ["Mg", "1b", 0.5, 0.5, 0.4005], ["S", "1b", 0.5, 0.5, 0.8298], ["F", "2c", 0.5, 0, 0.3096]], "relaxed_in": "r²SCAN", "starting_structure": "a calculated one from the Alexandria database"}, "ground_state": {"method": "r²SCAN", "program": "dft", "energy_above_hull_meV_per_atom": 78, "magnetic_order": "none"}, "notes_on_the_results": {"notes": ["ε∞ is 3.06 and ε₀ is 7.55, and 1/ε∞ − 1/ε₀, as a mean over directions, is 0.195. The longitudinal polar modes that screen most lie between 35 and 57 meV.", "Electrons, at Γ: the conductivity mass is 0.43, and α uses ⟨√m⟩² = 0.44. Summed over the polar modes, α is 2.17, and with a mean phonon of 48 meV the length √(ħ/2mω) is 13.4 Å. The polaron is bound by 108 meV, and its mass is 0.67.", "Holes, at Γ: the conductivity mass is 1.5, and α uses ⟨√m⟩² = 1.7, over 2 bands. Summed over the polar modes, α is 4.38, and with a mean phonon of 49 meV the length √(ħ/2mω) is 6.8 Å. The polaron is bound by 230 meV, and its mass is 17. With the band's anisotropy, the coupling is taken to add to the polaron's mass as α = 6.69 would in a round band. The bands' mixing, which is left out, would make the polaron heavier. By direction and band, the masses run from about 0.36 to 55 or more, so one mass stands for them only roughly. The polaron's mass counts as no value, since at so strong a coupling it rises steeply with any error in α, and the carrier may trap itself."]}, "run_times": {"this_property": ["r²SCAN DFPT Γ-point phonons, permittivity and Born charges with their ground state (5 atoms, 96 k-points, further k-points of its own for the field's response): 35 s on 4 vCPUs (Intel Xeon).", "r²SCAN single point with band energies, 3 runs (5 atoms, 96 k-points): from 4 s (bands at 5 k-points) to 10 s (bands at 49 k-points) on 4 vCPUs (Intel Xeon), summing to 20 s.", "Together these used 3.7 vCPU-minutes."]}}